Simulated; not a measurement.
{"formula": "AgZn2AlSe4", "space_group": "I-42m", "property": "point defect", "of": {"defect": "F on Se's site"}, "method": {"name": "HSE06 supercell at one k-point, with the atoms held where r²SCAN left them after a search in PBEsol, and corrected for its size", "program": "VASP 6.6.1, with our DFT code for the band gap and the permittivities, and pydefect 0.10.1 for the correction"}, "notes": ["Charges from +1 to −1 were calculated, in a supercell of 48 atoms whose images lie 10.8 Å apart. There, at one mean-value k-point, away from Γ, VASP relaxed 13 defect structures with PBEsol, and then, with r²SCAN, the best at each charge that the defect held. A relaxation stops, often at its first step in the second functional, once it is predicted to gain under 4 meV more in the first or 8 meV in the second, and that gain is counted. One that runs out of steps may have up to 50 meV left. The size correction (after Kumagai and Oba) uses a static permittivity of 9.0 to 9.3 by axis.", "Only the nearest neighbours are listed, so longer bonds may be left out.", "The remaining notes are on the crystal's structure and ground state.", "r²SCAN puts Cu's and Ag's filled d levels too high, so such a compound's gap is typically 0.6 to 1.1 eV too narrow, and can close."], "structure": {"cell": {"a": 5.813, "c": 11.202}, "sites": [["Ag", "2a", 0, 0, 0], ["Zn", "4d", 0, 0.5, 0.25], ["Al", "2b", 0, 0, 0.5], ["Se", "8i", 0.2328, 0.2328, 0.3714]], "relaxed_in": "r²SCAN", "starting_structure": "a calculated one, made by putting other elements into a structure from the Materials Project or the Crystallography Open Database and relaxing it with the learned potential PET-OMat"}, "values": {"host_band_gap_eV": 2.21, "stable_charges": [1, -1], "transition_levels": [{"charges": "+1/-1", "above_valence_band_eV": 2.04, "below_conduction_band_eV": 0.17}]}, "ground_state": {"method": "r²SCAN", "program": "our DFT code", "energy_above_hull_meV_per_atom": 10, "magnetic_order": "none"}, "notes_on_the_results": {"notes": ["VASP then ran HSE06 on three of the defect's structures and on the perfect cell, with the atoms held. Those are the states that were stable in r²SCAN or might become so, and the hybrid hasn't tested any other charge. The valence-band top is the perfect cell's highest level, moved by r²SCAN's step from its k-point to the true top, and the gap of 2.2 eV is HSE06's by our DFT code.", "As the Fermi level rises through the gap, the defect's charge goes from +1 to −1. (+1/−1) lies 2.04 eV above the valence-band top and 0.17 eV below the conduction-band bottom. It takes more than one electron at once (negative U), and there the charge 0 lies 0.15 eV higher by a hydrogen-like estimate.", "Counting from the valence-band top, the study from r²SCAN's energies, in the same gap, has (+1/−1) at 1.86 eV.", "At a charge of +1, it has 1 Al at 1.69 Å, where Se had 1 Al at 2.40 Å, 2 Zn at 2.47 Å and 1 Ag at 2.63 Å (of which 1 Ag is now 3.21 Å away and 2 Zn are now 3.19 to 3.55 Å away), and lies 0.7 Å off the site. At a charge of −1, it has 1 Al at 1.78 Å and 1 Zn at 2.06 Å, where Se had 1 Al at 2.40 Å, 2 Zn at 2.47 Å and 1 Ag at 2.63 Å (of which 1 Ag is now 2.91 Å away and 1 Zn is now 3.31 Å away), and lies 1.5 Å off the site, and one Ag atom has moved 1.0 Å towards the defect's site."], "on_the_method": {"known_error": "Twenty donors' levels were 0.13 eV from measured ones on average, but the eight deeper than 0.1 eV were 0.3 off and the worst 1.2."}}, "run_times": {"this_property": ["Our DFT code, r²SCAN single point (8 atoms, 75 k-points): 8 s on 4 vCPUs (Intel Xeon Platinum 8488C).", "Our DFT code, HSE06 single point with band energies (8 atoms, 75 k-points, bands at 3 k-points): 44 s on 16 vCPUs (Intel Xeon).", "Our DFT code, r²SCAN single point with band energies (8 atoms, 5×5×5 k-mesh, bands at 4 k-points): 10 s on 4 vCPUs (Intel Xeon).", "Our DFT code, r²SCAN DFPT Γ-point phonons, permittivity and Born charges with their ground state (8 atoms, 75 k-points, 7×7×7 k-mesh for the density and further k-points of its own for the field's response): 45 s on 16 vCPUs (AMD EPYC).", "pydefect, finite-size charge corrections, 17 runs: 2 to 3 s each on 4 vCPUs (AMD EPYC), summing to 37 s.", "Its runs, timed or not, include those on the perfect crystal, and the semilocal search for the defect's structures."]}}